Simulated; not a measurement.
{"material": "amorphous La₄₆Hf₃₆Si₁₈ oxide", "nominal_atomic_percent": {"Hf": 13.0, "La": 16.61, "O": 63.9, "Si": 6.5}, "how_its_cells_were_made": "The learned potential PET-MAD-S 1.6 cooled 6 melts of about 99 atoms (starting temperature 4200 to 4500 K) at 92 to 99 K/ps, with its pressure corrected to DFT's, to 45% of their starting temperature, and then to 300 K in a few ps. VASP, in r²SCAN+rVV10 without spin, then relaxed each glass's atoms and volume at 0 K. Springs kept the hot anions from pairing. So fast a quench leaves more disorder than a real glass has, and the composition may really crystallise or unmix.", "cell": "Number 3 of 6. One cell's values scatter about the glass's.", "atoms_in_the_cell": {"Hf": 13, "La": 18, "O": 65, "Si": 6}, "structure": {"method": "A learned potential's quench, last relaxed in r²SCAN+rVV10 by our DFT code.", "cubic_cell_side_angstrom": 11.451, "positions_angstrom": {"Hf": [[2.2, 11.1, 3.11], [10.4, 6.98, 4.42], [7.85, 10.6, 0.31], [6.68, 8.36, 10.02], [10.51, 9.14, 9.68], [0.2, 4.54, 6.06], [4.78, 7.49, 1.38], [4.34, 5.69, 10.02], [5.66, 0.53, 5.35], [5.37, 10.84, 2.29], [4.48, 9.13, 5.27], [9.0, 2.89, 10.78], [3.29, 0.41, 7.76]], "La": [[9.65, 6.28, 8.09], [1.99, 6.75, 7.75], [0.5, 9.31, 6.31], [4.14, 3.77, 6.83], [10.24, 10.43, 3.55], [3.14, 9.78, 10.84], [11.32, 1.2, 7.6], [1.44, 3.58, 9.79], [7.44, 8.43, 3.68], [5.48, 1.98, 10.62], [2.27, 6.33, 4.07], [11.31, 3.04, 2.96], [4.96, 4.29, 2.54], [7.9, 1.84, 2.28], [7.53, 4.41, 5.39], [0.28, 8.2, 1.23], [8.06, 10.01, 7.31], [11.15, 0.54, 0.3]], "O": [[7.32, 6.1, 7.18], [0.94, 10.83, 4.62], [8.55, 6.16, 3.85], [10.26, 10.54, 8.27], [10.31, 7.17, 10.88], [10.05, 3.05, 1.0], [5.18, 8.87, 3.07], [6.22, 0.4, 0.74], [8.81, 0.89, 0.08], [3.54, 10.88, 1.45], [5.66, 7.46, 5.64], [0.14, 7.99, 8.45], [2.8, 8.2, 5.78], [6.52, 10.13, 5.2], [0.29, 4.86, 8.07], [2.34, 4.04, 2.39], [6.19, 9.07, 0.56], [4.16, 6.4, 2.93], [4.19, 1.55, 6.28], [0.62, 7.9, 3.6], [5.23, 4.29, 4.88], [9.08, 5.69, 1.27], [4.79, 5.62, 0.47], [7.28, 10.25, 9.86], [0.71, 10.38, 1.94], [10.24, 0.9, 2.48], [2.42, 5.82, 9.88], [9.74, 9.83, 0.09], [4.71, 7.78, 10.3], [4.71, 6.17, 7.9], [1.61, 10.87, 7.66], [0.2, 2.64, 5.76], [4.42, 10.47, 6.72], [6.8, 0.64, 7.27], [5.65, 1.05, 3.34], [2.23, 5.03, 6.07], [9.64, 0.25, 5.62], [0.29, 6.9, 6.05], [9.74, 5.28, 6.04], [10.82, 2.14, 9.77], [7.38, 4.18, 2.83], [7.62, 6.76, 10.76], [9.55, 8.59, 5.5], [2.02, 1.56, 2.77], [7.23, 3.09, 0.31], [7.39, 1.62, 4.95], [9.29, 4.87, 10.16], [3.95, 10.8, 4.14], [9.72, 8.22, 2.77], [2.88, 8.11, 1.04], [6.72, 6.65, 2.14], [8.88, 2.35, 6.94], [6.45, 3.28, 7.28], [8.76, 8.34, 8.88], [9.39, 2.8, 4.32], [6.21, 8.36, 8.02], [4.06, 2.51, 1.09], [4.22, 3.76, 9.49], [7.7, 10.52, 2.44], [0.82, 9.73, 10.68], [1.45, 2.38, 0.42], [0.06, 5.17, 4.01], [2.11, 2.11, 8.13], [7.69, 2.12, 9.3], [3.99, 0.22, 9.58]], "Si": [[5.98, 6.98, 7.17], [2.55, 2.63, 1.6], [8.95, 1.68, 5.4], [7.4, 2.08, 7.73], [9.06, 6.16, 11.16], [7.94, 5.64, 2.41]]}}, "density": {"method": "The volume that VASP's r²SCAN+rVV10 gave after the learned potential's quench.", "known_error": "It was 4% from the measured density (root mean square) in 45 oxide glasses and dense films.", "g_per_cm3": 6.67}, "thermal_conductivity": {"method": "Calculated by the harmonic theory of Allen and Feldman, in r²SCAN+rVV10 without spin, by our plane-wave PAW DFT code. That relaxed the cell's atoms again at its volume, to 0.003 eV/Å, and found its force constants by perturbation theory, at 500 eV and Γ. They were interpolated to 4×4×4 wavevectors, with the long-ranged forces of the Born charges. A mode's diffusivity sums its couplings to the others by the heat flux, and we gave that sum's delta function a Gaussian's standard deviation of 0.96 meV, which is four spacings of the lower half of the modes. The modes have Bose–Einstein statistics, and the structure is frozen at every temperature. Anharmonicity, the long free paths of sound waves, any electrons' heat and a film's interfaces are left out.", "known_error": "It usually reads low, and it failed its check on films. For about 55 bulk oxide glasses at room temperature, it gave a median 0.8 of the measured value, and 0.65 to 1.1 for eight in ten. About a quarter of those were measured as diffusivities, which we multiplied by our own heat capacities. For 19 oxide and nitride films the median was 0.8 too, but that range was 0.5 to 1.6, and it predicted the changes between one laboratory's films no better than assuming none. In–Zn and In–Ga–Zn oxides read 0.45 to 0.75, and no oxide of Hf or Zr could be checked. Other temperatures are nearly unchecked, and the cold values can be much lower still, as Si₃N₄'s was at 100 K.", "at_300_k_w_per_m_k": 0.692, "along_x_y_and_z_at_300_k_w_per_m_k": [0.695, 0.668, 0.712], "by_temperature_w_per_m_k": {"100 K": 0.379, "150 K": 0.504, "200 K": 0.591, "250 K": 0.651, "300 K": 0.692, "400 K": 0.742, "500 K": 0.769, "600 K": 0.785}}, "dielectric_response": {"method": "Perturbation theory in r²SCAN+rVV10 by our DFT code, on a shifted 2×2×2 mesh, with the ions' part from the harmonic modes at Γ. One soft mode can dominate that part in a cell.", "known_error": "These weren't themselves checked against measurements. In 356 oxide cells both constants were a median 2% above those of a method in VASP, whose static constant erred by about 25% against measured oxides. That one was 1.6 to 1.8 times too high for five of nine films with much La or Zr, and only 0.4 to 0.6 of the four highest measured constants, those of Nb₂O₅, SrTa₂O₆, LaLuO₃ and a bismuth borate.", "electronic_dielectric_constant": 3.89, "static_dielectric_constant": 18.5, "mean_born_charges_e": {"Hf": 4.67, "La": 4.12, "O": -2.38, "Si": 3.35}}, "run_times": ["r²SCAN+rVV10 relaxation, perturbation theory with a field and Allen–Feldman sums in our DFT code (102 atoms): 867 s on 16 vCPUs (AMD EPYC)."]}